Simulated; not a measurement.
{"formula": "Mn3O4", "space_group": "I4_1/amd", "property": "how the gap and the moments change with volume and pressure", "method": {"name": "a calculation under pressure, starting from the crystal as relaxed in r²SCAN+rVV10", "program": "our DFT code", "run_in": "r²SCAN+rVV10", "as_run": ["Our DFT code calculated the response to pressure, in r²SCAN+rVV10."], "in_general": "The crystal is held at 2% less and more volume, or 1% if its gap is narrow, with its shape and atoms relaxed, in the ground state's own method and magnetic order. The gap is that method's own, and not a hybrid's. No slope counts where the two sides differ widely, as when another band edge or spin state takes over. Our DFT code or VASP gives each cell's forces, stress, moments and levels. Our DFT code relaxes the atoms, and our own scripts do so for VASP, whose stress they correct for its cutoff. They also choose the cells and take differences."}, "values": {"gap's_slope_with_the_logarithm_of_the_volume_in_eV": 2.79, "gap's_slope_with_pressure_in_meV_per_GPa": -19.0, "least_direct_gap's_slope_with_the_logarithm_of_the_volume_in_eV": 2.67, "growth_of_the_moments_for_1%_more_volume_in_%": 0.21, "bulk_modulus_under_hydrostatic_pressure_in_GPa": 147}, "structure": {"origin_choice": 2, "cell": {"a": 5.732, "c": 9.371}, "sites": [["Mn", "4a", 0, 0.75, 0.125], ["Mn", "8d", 0, 0, 0.5], ["O", "16h", 0, 0.0262, 0.2574]], "relaxed_in": "r²SCAN+rVV10", "starting_structure": "a measured one from the Crystallography Open Database"}, "notes_on_the_results": {"notes": ["Our DFT code calculated the response to pressure, in r²SCAN+rVV10.", "Under pressure: with 2% less and more volume (steps of 0.02 in ln V), and the shape and atoms relaxed, in the same magnetic order, the pressure changes by +3.10 and −2.78 GPa, which is a bulk modulus of 147 GPa. Each 1% of volume changes a by 0.24% and c by 0.53%.", "The r²SCAN+rVV10 gap changes by −56 meV when squeezed and by +55 meV when stretched, so dE/d ln V is 2.79 eV and dE/dP is −19.0 meV per GPa.", "The least direct gap changes by −54 meV when squeezed and by +53 meV when stretched, so its dE/d ln V is 2.67 eV and its dE/dP is −18.2 meV per GPa.", "The integral of the spin density's size, which is 1.79 μB per atom, changes by −0.44% when squeezed and by +0.42% when stretched, so d ln m/d ln V is 0.21."]}, "run_times": {"this_calculation": ["Our DFT code, r²SCAN+rVV10 relaxation in a fixed cell, 8 runs (14 atoms, 245 k-points, spin-polarised): from 89 s (3 steps) to 5.9 min (5 steps) on 16 vCPUs (Intel Xeon), summing to 26 min.", "Our DFT code, r²SCAN+rVV10 single point with band energies, 3 runs (14 atoms, 245 k-points, bands at 79 k-points, spin-polarised): 39 to 48 s each on 16 vCPUs (Intel Xeon), summing to 2.2 min.", "Together these used 7.5 vCPU-hours."]}}